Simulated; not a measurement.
{"formula": "SrPuF5", "space_group": "C2/c", "property": "relaxed structure and formation energy", "method": {"name": "r²SCAN+U (U = 1 eV on Pu)", "program": "dft", "known_error": "On 18 oxides and halides of Np and Pu in our tests, each left out of the fit of its elements' energies, it missed measured formation enthalpies by 0.04 eV per atom on average, but, partly against estimated enthalpies, it put some halides 0.05 to 0.27 too low."}, "notes": ["A learned potential took the relaxation's first steps, and DFT finished it. No distortion of lower symmetry was looked for, except any that an order of spins or orbitals brings, so the crystal may be unstable against one.", "The values with spin–orbit coupling rest on a further run, with no atom moved and the spins started along c. All the others leave it out.", "The hull is built from a list of measured and predicted phases of these elements, in the same method. Most of those were relaxed by a learned potential and then loosely by DFT, which in a few left the potential's cell as it was.", "The energies of the metals with a U, and of O₂, F₂ and Cl₂, each have a shift that is fitted to measured formation enthalpies.", "The density takes Pu's mass number as 244.", "A label such as F1 counts that element's sites, in the structure's order.", "The formation energy is relative to fcc Sr (ferromagnetic in r²SCAN, unlike the real metal; the moments lower that metal by about 8 meV per Sr atom), Pu's fitted energy and F₂'s fitted energy.", "Our list of phases has no other structure of this formula, so none was compared.", "The moments on plutonium are the spins alone, without the orbital moment, which opposes the spin and is usually as large or larger. The real moments on plutonium, and their order, may be quite different, or they may vanish. With five 5f electrons plutonium's real moment is about 1 μB at most, and with six it is zero, so a larger spin here doesn't mean a larger real moment.", "Plutonium has no stable isotope, so this crystal is radioactive.", "The formation energy isn't corrected for spin–orbit coupling.", "In our tests on NpO₂ and PuO₂, the gap in r²SCAN+U was 0.9 to 1.4 eV too narrow (against the measured gaps in McCleskey et al., J. Appl. Phys. 113, 013515, 2013).", "With spin–orbit coupling a gap in r²SCAN+U is usually too narrow, so it needn't be nearer the real one than the gap without.", "r²SCAN+U can choose the wrong magnetic order, or give one to a crystal that really has none."], "caution": "Some of these results are doubtful; see the notes after them.", "structure": {"cell": {"a": 4.386, "b": 16.21, "c": 5.812, "beta": 93.01}, "sites": [["Sr", "4e", 0, 0.1819, 0.25], ["Pu", "4e", 0, 0.4246, 0.25], ["F", "4e", 0, 0.8712, 0.25], ["F", "8f", 0.0095, 0.307, 0.9954], ["F", "8f", 0.2411, 0.4553, 0.6128]], "relaxed_in": "r²SCAN+U (U = 1 eV on Pu)", "before_relaxation": {"source": "a calculated one, made by putting other elements into a structure from the Materials Project or the Crystallography Open Database and relaxing it with the learned potential PET-OMat", "space_group": "C2/c", "cell": {"a": 4.4, "b": 16.35, "c": 5.952, "beta": 93.48}, "sites": [["Sr", "4e", 0, 0.1814, 0.25], ["Pu", "4e", 0, 0.4248, 0.25], ["F", "4e", 0, 0.873, 0.25], ["F", "8f", 0.0069, 0.3075, 0.9988], ["F", "8f", 0.2357, 0.4559, 0.6091]]}}, "values": {"formation_energy_eV_per_atom": -4.176, "energy_above_hull_meV_per_atom": 63, "band_gap_eV": 1.93, "gap_is_direct": false, "least_direct_gap_eV": 1.95, "density_g_per_cm3": 6.87, "volume_Å3_per_atom": 14.74, "magnetic_order": "antiferromagnetic", "kind_of_order_is_decided_in_this_method": false, "net_moment_μB_per_formula_unit": 0.0, "band_gap_with_spin_orbit_eV": 1.69, "dimensions_of_bonding": 3, "is_polar": false, "nearest_neighbours_Å": {"Pu–F": 2.36, "Sr–F": 2.51}, "neighbours": {"Sr": "10 F (8 at 2.51 to 2.65 and 2 at 3.03 Å)", "Pu": "8 F (4 at 2.36, 2 at 2.37 and 2 at 2.42 Å) [PuF₈ square antiprism]", "F1": "2 Pu at 2.36 Å (137° apart) and 2 Sr at 3.03 Å", "F2": "1 Pu at 2.42 Å and 3 Sr (1 at 2.51, 1 at 2.59 and 1 at 2.65 Å)", "F3": "2 Pu at 2.36 and 2.37 Å and 1 Sr at 2.60 Å"}, "shortest_distances_of_other_pairs_Å": {"Pu–Pu": 3.8, "Sr–Pu": 3.93}, "lowest_mixture_of_other_formulas": [{"formula": "PuF3", "space_group": "P6_3cm", "share_of_atoms": 0.571, "formation_energy_eV_per_atom": -4.229, "structure_is_by_analogy": true}, {"formula": "SrF2", "space_group": "Fm-3m", "share_of_atoms": 0.429, "formation_energy_eV_per_atom": -4.254, "structure_is_from": "the Materials Project"}], "energy_above_that_mixture_meV_per_atom": 63}, "notes_on_the_results": {"notes": ["The lowest orders that were compared lie within 1 meV per magnetic atom of each other, so in this method the crystal would order only below about 10 K, if at all, unless other pairs of spins couple more strongly.", "Through its 10 F, Sr shares faces with 2 Pu, edges with 6 Sr and 3 Pu, and corners with 2 Sr and 2 Pu. Through its 8 F, Pu shares faces with 2 Sr, edges with 3 Sr and 2 Pu, and corners with 2 Sr and 2 Pu.", "The magnetic order is undecided, since the lowest states are too close to rank with confidence.", "The gap depends on the order: in r²SCAN+U and on the same k-points, another state, with a net moment of 5.0 μB per formula unit, has a gap that is 0.16 eV narrower.", "Occupations of the f shells' natural orbitals, out of 1 for each spin, with U = 1 eV on Pu: Pu, majority 0.99 × 5, 0.05, 0.03 and minority 0.04, 0.03, 0.02 × 5. These 5f orbitals are found without spin–orbit coupling, which would mix them, so the real states are combinations of them.", "The electrons with a U may settle in several states, and this is the lowest that a search found in this cell.", "The band gap is indirect, from a point near k = (0.38, 0.78, 0.46) to Γ. The least direct gap lies at a point near k = (0.36, 1, 0.02). Here k is in the reciprocal axes of the conventional cell."]}, "run_times": {"relaxation_and_ground_state": ["The learned potential PET-OMat, first guess at the structure, which DFT may not use (14 atoms): 17 s on 4 vCPUs (Intel Xeon).", "r²SCAN+U single point, 9 runs (14 atoms, spin-polarised): from 17 s (36 k-points, light settings) to 4.7 min (216 k-points) on 4 vCPUs, summing to 14 min.", "r²SCAN+U single point, 7 runs (28 atoms, 24 k-points, spin-polarised, light settings): 8 to 34 s each on 16 vCPUs, summing to 2.4 min.", "r²SCAN+U search for the lowest filling of the orbitals, 2 runs (14 atoms, 15 k-points, spin-polarised, light settings): 26 to 66 s each on 4 vCPUs (Intel Xeon 6975P-C).", "r²SCAN+U relaxation (14 atoms, 48 k-points, spin-polarised, 9 steps): 3.1 min on 4 vCPUs (Intel Xeon 6975P-C).", "r²SCAN+U single point with band energies (14 atoms, 216 k-points, bands at 121 k-points, spin-polarised): 45 s on 16 vCPUs (AMD EPYC).", "r²SCAN+U single point with band energies, 2 runs (14 atoms, spin-polarised): 1.8 min (36 k-points, bands at 14 k-points) and 5.6 min (216 k-points, bands at 71 k-points) on 4 vCPUs (Intel Xeon).", "r²SCAN+U+SOC single point with band energies, 2 runs (14 atoms, 36 k-points): 90 s (bands at 14 k-points) and 6.6 min (with a search for the band edges over many further k-points) on 16 vCPUs (AMD EPYC).", "Together these used 4.7 vCPU-hours."]}}